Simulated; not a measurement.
{"material": "amorphous Ta₅₆Nb₃₀Bi₁₄ oxide", "nominal_atomic_percent": {"Bi": 4.17, "Nb": 8.93, "O": 70.24, "Ta": 16.67}, "how_its_cells_were_made": "The learned potential PET-MAD-S 1.6 cooled 6 melts of about 101 atoms (starting temperature 3900 to 4400 K) at 87 to 97 K/ps, with its pressure corrected to DFT's, to 45% of their starting temperature, and then to 300 K in a few ps. VASP, in r²SCAN+rVV10 without spin, then relaxed each glass's atoms and volume at 0 K. Springs kept the hot anions from pairing. So fast a quench leaves more disorder than a real glass has, and the composition may really crystallise or unmix.", "cell": "Number 5 of 6. One cell's values scatter about the glass's.", "atoms_in_the_cell": {"Bi": 4, "Nb": 9, "O": 71, "Ta": 17}, "structure": {"method": "A learned potential's quench, last relaxed in r²SCAN+rVV10 by our DFT code.", "cubic_cell_side_angstrom": 11.247, "positions_angstrom": {"Bi": [[10.33, 4.77, 9.72], [9.99, 7.95, 7.94], [0.65, 4.39, 2.66], [7.4, 4.01, 0.31]], "Nb": [[1.53, 10.36, 5.42], [9.15, 6.33, 2.51], [0.47, 7.4, 5.01], [4.17, 2.78, 6.88], [10.74, 9.54, 2.58], [0.62, 10.48, 9.98], [6.11, 7.6, 0.63], [0.42, 1.93, 7.59], [4.77, 6.97, 3.3]], "O": [[3.76, 1.2, 10.53], [6.57, 1.68, 1.39], [10.0, 9.74, 9.56], [3.86, 8.65, 3.67], [5.92, 6.42, 10.26], [1.1, 0.27, 8.53], [0.33, 9.03, 6.17], [10.1, 0.91, 7.24], [0.03, 2.98, 1.19], [7.94, 4.68, 9.52], [2.72, 10.98, 3.96], [3.21, 2.66, 5.24], [4.59, 3.62, 8.65], [8.85, 2.38, 0.07], [3.37, 6.64, 8.71], [5.93, 8.46, 2.47], [9.7, 7.2, 10.34], [1.21, 8.7, 8.96], [0.0, 0.05, 2.22], [2.81, 10.01, 6.7], [2.24, 2.93, 7.83], [4.73, 1.07, 3.62], [4.67, 8.24, 6.94], [10.97, 2.81, 8.99], [1.11, 0.85, 5.71], [5.01, 3.65, 0.82], [3.27, 2.51, 2.29], [7.58, 6.49, 1.2], [3.34, 6.31, 4.39], [11.07, 3.28, 6.29], [0.93, 2.55, 3.65], [9.06, 9.59, 6.92], [6.75, 10.79, 3.07], [5.73, 5.81, 7.35], [6.62, 10.44, 7.68], [7.9, 0.72, 5.66], [0.8, 5.59, 5.26], [4.21, 10.71, 1.57], [4.74, 6.37, 1.58], [7.37, 8.78, 11.06], [10.87, 7.28, 3.23], [8.17, 0.67, 9.14], [9.19, 8.36, 1.88], [3.95, 9.77, 8.88], [5.68, 3.48, 6.07], [8.77, 11.07, 0.58], [10.02, 6.98, 5.72], [5.27, 4.26, 3.36], [4.5, 0.98, 7.23], [7.72, 5.56, 3.51], [4.62, 8.64, 11.21], [10.1, 4.8, 3.79], [0.96, 5.44, 8.84], [9.25, 1.64, 2.79], [2.87, 4.1, 10.42], [5.19, 10.32, 5.25], [9.4, 10.34, 3.75], [2.21, 10.25, 10.94], [0.95, 9.17, 3.82], [7.01, 2.56, 3.81], [2.31, 7.44, 6.42], [3.36, 4.87, 6.78], [8.36, 4.25, 5.75], [9.92, 5.31, 1.27], [7.88, 7.52, 8.27], [11.08, 9.3, 0.64], [6.38, 2.52, 10.22], [11.17, 0.7, 10.88], [5.75, 6.33, 4.92], [9.86, 5.37, 7.71], [5.95, 11.01, 10.6]], "Ta": [[10.26, 1.46, 1.13], [4.88, 10.26, 3.3], [8.45, 11.23, 7.35], [5.29, 2.55, 2.51], [2.63, 4.78, 8.68], [10.18, 4.85, 5.87], [4.12, 10.42, 10.93], [2.78, 8.35, 8.1], [4.42, 2.88, 10.45], [2.56, 1.68, 3.82], [7.45, 0.84, 10.87], [4.93, 10.28, 7.08], [6.8, 4.27, 4.64], [9.29, 8.78, 11.13], [6.9, 6.08, 8.73], [8.13, 0.53, 3.8], [4.2, 6.47, 6.19]]}}, "density": {"method": "The volume that VASP's r²SCAN+rVV10 gave after the learned potential's quench.", "known_error": "It was 4% from the measured density (root mean square) in 45 oxide glasses and dense films.", "g_per_cm3": 6.87}, "thermal_conductivity": {"method": "Calculated by the harmonic theory of Allen and Feldman, in r²SCAN+rVV10 without spin, by our plane-wave PAW DFT code. That relaxed the cell's atoms again at its volume, to 0.003 eV/Å, and found its force constants by perturbation theory, at 500 eV and Γ. They were interpolated to 4×4×4 wavevectors, with the long-ranged forces of the Born charges. A mode's diffusivity sums its couplings to the others by the heat flux, and we gave that sum's delta function a Gaussian's standard deviation of 1.1 meV, which is four spacings of the lower half of the modes. The modes have Bose–Einstein statistics, and the structure is frozen at every temperature. Anharmonicity, the long free paths of sound waves, any electrons' heat and a film's interfaces are left out.", "known_error": "It usually reads low, and it failed its check on films. For about 55 bulk oxide glasses at room temperature, it gave a median 0.8 of the measured value, and 0.65 to 1.1 for eight in ten. About a quarter of those were measured as diffusivities, which we multiplied by our own heat capacities. For 19 oxide and nitride films the median was 0.8 too, but that range was 0.5 to 1.6, and it predicted the changes between one laboratory's films no better than assuming none. In–Zn and In–Ga–Zn oxides read 0.45 to 0.75, and no oxide of Hf or Zr could be checked. Other temperatures are nearly unchecked, and the cold values can be much lower still, as Si₃N₄'s was at 100 K.", "at_300_k_w_per_m_k": 0.669, "along_x_y_and_z_at_300_k_w_per_m_k": [0.659, 0.663, 0.686], "by_temperature_w_per_m_k": {"100 K": 0.34, "150 K": 0.463, "200 K": 0.553, "250 K": 0.62, "300 K": 0.669, "400 K": 0.734, "500 K": 0.773, "600 K": 0.796}}, "dielectric_response": {"method": "Perturbation theory in r²SCAN+rVV10 by our DFT code, on a shifted 2×2×2 mesh, with the ions' part from the harmonic modes at Γ. One soft mode can dominate that part in a cell.", "known_error": "These weren't themselves checked against measurements. In 356 oxide cells both constants were a median 2% above those of a method in VASP, whose static constant erred by about 25% against measured oxides. That one was 1.6 to 1.8 times too high for five of nine films with much La or Zr, and only 0.4 to 0.6 of the four highest measured constants, those of Nb₂O₅, SrTa₂O₆, LaLuO₃ and a bismuth borate.", "electronic_dielectric_constant": 4.6, "static_dielectric_constant": 25.7, "mean_born_charges_e": {"Bi": 4.61, "Nb": 6.27, "O": -2.54, "Ta": 6.21}}, "run_times": ["r²SCAN+rVV10 relaxation, perturbation theory with a field and Allen–Feldman sums in our DFT code (101 atoms): 639 s on 16 vCPUs (AMD EPYC)."]}